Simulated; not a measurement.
{"formula": "KMg2(HPO4)(PO4)·15H2O", "space_group": "P1", "property": "relaxed structure and formation energy", "method": {"name": "r²SCAN+rVV10", "program": "dft", "known_error": "On molecular and organic crystals with hydrogen in our tests, none with a Hubbard U, it put 14 formation energies 0.1 eV per atom below their measured enthalpies, and made volumes 5% too small, on average. Its competing phases and elements may have used any of our builds. Put on one zero, their energies agreed within 0.13 meV per atom in nine of ten, but about one magnetic run in fifty ended in another state."}, "notes": ["DFT took every step of the relaxation. No distortion of lower symmetry was looked for, except any that an order of spins or orbitals brings, so the crystal may be unstable against one.", "The hull is built from a list of measured and predicted phases of these elements, in the same method. Most of those were relaxed by a learned potential and then loosely by DFT, which in a few left the potential's cell as it was.", "The formation energy leaves out zero-point energy, which matters with so much hydrogen.", "A label such as Mg1 counts that element's sites, in the structure's order.", "The formation energy is relative to bcc K, hcp Mg, H₂ molecules, black P (measured enthalpies usually start from red P or else from white P, which lies higher) and O₂ molecules.", "The gap in r²SCAN+rVV10 is typically 20 to 30% too narrow, by our tests."], "caution": "Some of these results are doubtful; see the notes after them.", "structure": {"cell": {"a": 6.243, "b": 6.349, "c": 12.58, "alpha": 84.2, "beta": 85.55, "gamma": 86.12}, "sites": [["K", "1a", -0.0458, 0.0041, 0.006], ["Mg", "1a", 0.4819, 0.9363, 0.3621], ["Mg", "1a", 0.9957, 0.476, 0.7582], ["H", "1a", 0.0305, 0.4912, 0.5411], ["H", "1a", 0.0961, 0.9812, 0.4869], ["H", "1a", 0.0552, 0.3351, 0.3454], ["H", "1a", 0.2404, 0.7298, 0.8375], ["H", "1a", 0.1154, 0.6377, 0.1769], ["H", "1a", 0.1426, 0.7551, 0.449], ["H", "1a", 0.1528, 0.4752, 0.9462], ["H", "1a", 0.2619, 0.8273, 0.7199], ["H", "1a", 0.2433, 0.1345, 0.2367], ["H", "1a", 0.3825, 0.2699, 0.7664], ["H", "1a", 0.3832, 0.3952, 0.6491], ["H", "1a", 0.375, 0.9917, 0.15], ["H", "1a", 0.4634, 0.0666, 0.9414], ["H", "1a", 0.4824, 0.315, 0.9161], ["H", "1a", 0.4456, 0.5818, 0.2592], ["H", "1a", 0.4929, 0.7452, 0.5873], ["H", "1a", 0.5966, 0.6057, 0.851], ["H", "1a", 0.6317, 0.7089, 0.7319], ["H", "1a", 0.6173, 0.9455, 0.607], ["H", "1a", 0.6092, 0.214, 0.1741], ["H", "1a", 0.7431, 0.1507, 0.8112], ["H", "1a", 0.7491, 0.1665, 0.4942], ["H", "1a", 0.728, 0.3944, 0.107], ["H", "1a", 0.7838, 0.5366, 0.5741], ["H", "1a", 0.8576, 0.1898, 0.5998], ["H", "1a", 0.8646, 0.7931, 0.3012], ["H", "1a", 0.8827, 0.0108, 0.3455], ["H", "1a", 0.8716, 0.6625, 0.1436], ["H", "1a", 0.898, 0.5094, 0.9621], ["H", "1a", 0.9635, 0.0303, 0.7692], ["H", "1a", 0.9151, 0.2862, 0.2476], ["P", "1a", 0.4238, 0.4376, 0.4317], ["P", "1a", 0.4628, 0.672, 0.0437], ["O", "1a", 0.0203, 0.2286, 0.2986], ["O", "1a", 0.0156, 0.427, 0.9243], ["O", "1a", 0.1539, 0.7763, 0.7762], ["O", "1a", 0.1783, 0.4506, 0.4397], ["O", "1a", 0.2096, 0.8869, 0.456], ["O", "1a", 0.2916, 0.3445, 0.7126], ["O", "1a", 0.3818, 0.0526, 0.2203], ["O", "1a", 0.3711, 0.5568, 0.1487], ["O", "1a", 0.3828, 0.908, 0.0359], ["O", "1a", 0.3865, 0.5745, 0.945], ["O", "1a", 0.5132, 0.1798, 0.8842], ["O", "1a", 0.5053, 0.851, 0.6385], ["O", "1a", 0.492, 0.6101, 0.3333], ["O", "1a", 0.5229, 0.2211, 0.4077], ["O", "1a", 0.5161, 0.513, 0.5293], ["O", "1a", 0.7049, 0.622, 0.7901], ["O", "1a", 0.7116, 0.6477, 0.0369], ["O", "1a", 0.752, 0.2522, 0.1438], ["O", "1a", 0.7997, 0.8827, 0.3572], ["O", "1a", 0.8363, 0.0893, 0.5489], ["O", "1a", 0.883, 0.1672, 0.769], ["O", "1a", 0.9263, 0.5272, 0.6024], ["O", "1a", 0.9723, 0.7118, 0.1902]], "relaxed_in": "r²SCAN+rVV10", "before_relaxation": {"source": "a calculated one from the Alexandria database", "space_group": "P1", "cell": {"a": 6.328, "b": 6.539, "c": 13.029, "alpha": 85.55, "beta": 82.74, "gamma": 87.14}, "sites": [["K", "1a", 0, 0, 0], ["Mg", "1a", 0.4772, 0.9541, 0.3517], ["Mg", "1a", 0.9723, 0.4772, 0.7524], ["H", "1a", 0.0218, 0.4576, 0.5424], ["H", "1a", 0.0702, 0.9642, 0.4731], ["H", "1a", 0.0834, 0.3277, 0.3564], ["H", "1a", 0.1121, 0.7741, 0.7981], ["H", "1a", 0.1347, 0.6284, 0.1798], ["H", "1a", 0.1587, 0.7413, 0.4428], ["H", "1a", 0.1885, 0.5518, 0.9302], ["H", "1a", 0.2347, 0.8513, 0.6896], ["H", "1a", 0.2514, 0.1535, 0.2308], ["H", "1a", 0.3593, 0.2871, 0.766], ["H", "1a", 0.3763, 0.4017, 0.6501], ["H", "1a", 0.3861, 0.999, 0.1473], ["H", "1a", 0.4598, 0.0613, 0.9391], ["H", "1a", 0.4666, 0.3062, 0.9239], ["H", "1a", 0.4692, 0.5872, 0.2668], ["H", "1a", 0.501, 0.7286, 0.5912], ["H", "1a", 0.5804, 0.597, 0.8566], ["H", "1a", 0.6105, 0.7031, 0.7382], ["H", "1a", 0.6136, 0.934, 0.6084], ["H", "1a", 0.6353, 0.2089, 0.1558], ["H", "1a", 0.7261, 0.1661, 0.8307], ["H", "1a", 0.7314, 0.1373, 0.4839], ["H", "1a", 0.7583, 0.3891, 0.0927], ["H", "1a", 0.7667, 0.4885, 0.5756], ["H", "1a", 0.8565, 0.1896, 0.5738], ["H", "1a", 0.8721, 0.82, 0.2809], ["H", "1a", 0.8789, 0.056, 0.3114], ["H", "1a", 0.893, 0.6468, 0.143], ["H", "1a", 0.9251, 0.5917, 0.9517], ["H", "1a", 0.9385, 0.0609, 0.7661], ["H", "1a", 0.9777, 0.3833, 0.2556], ["P", "1a", 0.4299, 0.4438, 0.4348], ["P", "1a", 0.4938, 0.6709, 0.0522], ["O", "1a", 0.0344, 0.2631, 0.2969], ["O", "1a", 0.0504, 0.5655, 0.8969], ["O", "1a", 0.0895, 0.8222, 0.7263], ["O", "1a", 0.1836, 0.4639, 0.4457], ["O", "1a", 0.1992, 0.8861, 0.4431], ["O", "1a", 0.2783, 0.3613, 0.7135], ["O", "1a", 0.3857, 0.0665, 0.215], ["O", "1a", 0.3972, 0.5825, 0.1612], ["O", "1a", 0.4091, 0.898, 0.0375], ["O", "1a", 0.4211, 0.5472, 0.9654], ["O", "1a", 0.4782, 0.1799, 0.884], ["O", "1a", 0.5037, 0.8368, 0.6415], ["O", "1a", 0.5078, 0.6129, 0.3412], ["O", "1a", 0.5152, 0.229, 0.408], ["O", "1a", 0.5179, 0.5103, 0.5317], ["O", "1a", 0.6816, 0.6136, 0.7908], ["O", "1a", 0.7427, 0.6559, 0.0432], ["O", "1a", 0.7744, 0.2431, 0.1173], ["O", "1a", 0.794, 0.9296, 0.3224], ["O", "1a", 0.8195, 0.0722, 0.5366], ["O", "1a", 0.884, 0.1791, 0.8066], ["O", "1a", 0.9034, 0.4476, 0.6038], ["O", "1a", 0.9769, 0.645, 0.203]]}}, "values": {"formation_energy_eV_per_atom": -1.418, "energy_above_hull_meV_per_atom": 24, "cohesive_energy_eV_per_atom": 3.95, "band_gap_eV": 5.29, "gap_is_direct": false, "least_direct_gap_eV": 5.32, "density_g_per_cm3": 1.85, "volume_Å3_per_atom": 8.37, "magnetic_order": "none", "dimensions_of_bonding": 1, "is_polar": true, "nearest_neighbours_Å": {"H–O": 0.97, "P–O": 1.52, "Mg–O": 1.99, "K–O": 2.65}, "neighbours": {"K": "7 O at 2.65 to 3.33 Å [1 more O at 3.47 Å]", "Mg1": "5 O (3 at 1.99, 1 at 2.02 and 1 at 2.13 Å)", "Mg2": "6 O at 2.01 to 2.25 Å [MgO₆ octahedron, uneven bonds, angles 83 to 100°]", "H1, H3, H5, H7, H9, H12, H13, H15, H16, H17, H18, H21, H26, H27, H28 and H29": "1 O at 0.98 to 1.03 Å, facing 1 O at 1.53 to 1.75 Å (O–H···O 160 to 178°)", "H2, H4, H6, H8, H10, H11, H14, H19, H20, H22, H23, H24, H30 and H31": "1 O at 0.97 to 0.99 Å, facing 1 O at 1.75 to 1.95 Å (O–H···O 148 to 174°)", "H25": "1 O at 0.97 Å, facing 1 O at 2.14 Å (O–H···O 135°)", "P1 and P2": "4 O at 1.52 to 1.62 Å", "O1, O12 and O20": "2 H at 0.97 to 0.99 Å (106 to 112° apart)", "O2 and O21": "2 H at 0.97 to 1.00 Å (106 to 110° apart), 1 Mg at 2.09 to 2.12 Å and 1 K at 2.82 to 3.11 Å", "O3, O5, O6, O16 and O22": "2 H at 0.98 to 1.00 Å (103 to 109° apart) and 1 Mg at 2.01 to 2.25 Å", "O4, O10 and O15": "1 P at 1.53 to 1.56 Å", "O7 and O19": "2 H at 0.99 to 1.00 Å (104 to 109° apart) and 1 Mg at 1.99 Å", "O8": "1 H at 1.53 Å (bonded to another atom) and 1 P at 1.53 Å", "O9 and O17": "1 P at 1.54 to 1.55 Å and 1 K at 2.75 to 2.79 Å", "O11": "2 H at 0.98 and 1.01 Å (105° apart) and 1 K at 3.33 Å", "O13": "1 H at 1.03 Å, 1 P at 1.62 Å and 1 Mg at 2.13 Å", "O14": "1 P at 1.52 Å and 1 Mg at 1.99 Å", "O18 and O23": "2 H at 0.98 to 0.99 Å (104 to 109° apart) and 1 K at 2.65 to 2.82 Å"}, "shortest_distances_of_other_pairs_Å": {"K–P": 3.73}, "lowest_mixture_of_other_formulas": [{"formula": "H2O", "space_group": "R-3", "share_of_atoms": 0.407, "formation_energy_eV_per_atom": -1.067, "structure_is_from": "the Materials Project"}, {"formula": "Mg3(PO4)2·8H2O", "space_group": "C2/m", "share_of_atoms": 0.314, "formation_energy_eV_per_atom": -1.732, "structure_is_from": "the Materials Project"}, {"formula": "KMgPO4·6H2O", "space_group": "Pmn2_1", "share_of_atoms": 0.212, "formation_energy_eV_per_atom": -1.556, "structure_is_from": "the Materials Project"}, {"formula": "KH2PO4", "space_group": "Fdd2", "share_of_atoms": 0.068, "formation_energy_eV_per_atom": -1.998, "structure_is_from": "the Materials Project"}], "energy_above_that_mixture_meV_per_atom": 24}, "notes_on_the_results": {"notes": ["The crystal's relaxation moved far from the starting structure.", "Through its 5 O, Mg1 shares corners with 2 P. Through its 6 O, Mg2 shares no corner. Through its 4 O, P1 shares corners with 2 Mg. Through its 4 O, P2 shares no corner. That count leaves out K.", "The strongest bonds, judged by their lengths, form chains and separate H₂O groups, and the shortest contact between those is H–O at 1.53 Å. Between atoms other than H it is O–O at 2.55 Å.", "Started from a learned potential's guess instead, DFT ends with 6 of the 59 atoms over 0.15 Å from the places that are given, by up to 0.55 Å for H. That is 37 meV higher for all 59 atoms together.", "Another structure of this formula, one from the Materials Project in space group P1 too, lies 5 meV per atom above the crystal, which counts as a tie, and its volume is about 2% smaller.", "No moments survive from a start with parallel spins.", "The band gap is indirect, from the zone-boundary point k = (0.5, 0.5, 0.5) to Γ. The least direct gap lies at Γ. Here k is in the reciprocal axes of the conventional cell."]}, "run_times": {"relaxation_and_ground_state": ["The learned potential PET-MAD, first guess at the structure, which DFT may not use (59 atoms): 51 s on 4 vCPUs (AMD EPYC).", "r²SCAN+rVV10 single point, 2 runs (59 atoms, 24 k-points, spin-polarised): 13 to 14 s each on 16 vCPUs (AMD EPYC).", "r²SCAN+rVV10 relaxation, 6 runs (59 atoms): from 22 s (18 k-points, 3 steps) to 1.8 min (24 k-points, 15 steps) on 16 vCPUs (Intel Xeon), summing to 5.9 min.", "r²SCAN+rVV10 single point with band energies, 2 runs (59 atoms, 24 k-points): 28 s (bands at 21 k-points) and 49 s (bands at 69 k-points) on 16 vCPUs (Intel Xeon).", "Together these used 2.1 vCPU-hours."]}}